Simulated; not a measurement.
{"formula": "GeS2", "space_group": "P2_1/c", "property": "relaxed structure and formation energy", "method": {"name": "r²SCAN+rVV10", "program": "dft", "known_error": "On layered crystals in our tests, it missed measured formation enthalpies by 0.08 eV per atom and volumes by 1.9% on average. Its competing phases and elements may have used one too. Put on one zero, their energies agreed within 0.13 meV per atom in nine of ten, but about one magnetic run in fifty ended in another state."}, "notes": ["The hull is built from a list of measured and predicted phases of these elements, in the same method. Most of those were relaxed by a learned potential and then loosely by DFT, which in a few left the potential's cell as it was.", "A label such as Ge1 counts that element's sites, in the structure's order.", "The formation energy is relative to diamond Ge and orthorhombic S₈.", "A real form can lie above another if it is made at high pressure or temperature. DFT can also misrank two forms, as r²SCAN puts rutile above anatase, and hcp Co above bcc.", "The gap in r²SCAN+rVV10 is typically 20 to 30% too narrow, by our tests."], "structure": {"cell": {"a": 6.719, "b": 16.122, "c": 11.445, "beta": 90.79}, "sites": [["Ge", "4e", 0.1576, 0.1527, 0.279], ["Ge", "4e", 0.1734, 0.6925, 0.7761], ["Ge", "4e", 0.329, 0.1516, 0.7208], ["Ge", "4e", 0.3399, 0.5026, 0.7045], ["S", "4e", 0.0731, 0.1691, 0.5998], ["S", "4e", 0.1686, 0.6772, 0.2133], ["S", "4e", 0.1763, 0.6091, 0.622], ["S", "4e", 0.2213, 0.0364, 0.3779], ["S", "4e", 0.2727, 0.1129, 0.1053], ["S", "4e", 0.3293, 0.2442, 0.8633], ["S", "4e", 0.3332, 0.0257, 0.8006], ["S", "4e", 0.4202, 0.6677, 0.9019]], "relaxed_in": "r²SCAN+rVV10", "before_relaxation": {"source": "a measured one from the Crystallography Open Database", "space_group": "P2_1/c", "cell": {"a": 6.72, "b": 16.101, "c": 11.436, "beta": 90.88}, "sites": [["Ge", "4e", 0.157, 0.1531, 0.2787], ["Ge", "4e", 0.1734, 0.6927, 0.7777], ["Ge", "4e", 0.3286, 0.1514, 0.7202], ["Ge", "4e", 0.3396, 0.5026, 0.7057], ["S", "4e", 0.0728, 0.1681, 0.6], ["S", "4e", 0.1687, 0.6773, 0.2141], ["S", "4e", 0.1767, 0.6091, 0.6236], ["S", "4e", 0.221, 0.037, 0.3774], ["S", "4e", 0.2708, 0.1126, 0.1067], ["S", "4e", 0.3274, 0.2436, 0.8631], ["S", "4e", 0.3339, 0.0255, 0.7989], ["S", "4e", 0.4211, 0.6684, 0.902]]}}, "values": {"formation_energy_eV_per_atom": -0.391, "energy_above_hull_meV_per_atom": 8, "cohesive_energy_eV_per_atom": 3.8, "band_gap_eV": 2.72, "gap_is_direct": true, "least_direct_gap_eV": 2.72, "density_g_per_cm3": 2.93, "volume_Å3_per_atom": 25.83, "magnetic_order": "none", "dimensions_of_bonding": 2, "is_polar": false, "nearest_neighbours_Å": {"Ge–S": 2.21}, "neighbours": {"Ge1, Ge2, Ge3 and Ge4": "4 S at 2.21 to 2.24 Å [GeS₄ tetrahedron, angles 96 to 116°]", "S1, S2, S3, S4, S5, S6, S7 and S8": "2 Ge at 2.21 to 2.24 Å (82 to 102° apart)"}, "shortest_distances_of_other_pairs_Å": {"Ge–Ge": 2.92}, "lowest_mixture_of_other_formulas": [{"formula": "Ge2S5", "space_group": "P-1", "share_of_atoms": 0.778, "formation_energy_eV_per_atom": -0.282, "structure_is_from": "the Materials Project"}, {"formula": "GeS", "space_group": "Pnma", "share_of_atoms": 0.222, "formation_energy_eV_per_atom": -0.28, "structure_is_from": "the Materials Project"}], "energy_above_that_mixture_meV_per_atom": -110}, "measured": ["Measured at an unlisted temperature: a = 6.720 Å, b = 16.101 Å, c = 11.436 Å and β = 90.88° (Dittmar and Schäfer, Acta Crystallographica B 31, 2060, 1975; COD 2106673). The relaxed volume is 0.2% larger. In the measured cell, the relaxed fractional coordinates put every atom within 0.03 Å of its measured place.", "The measured enthalpy of formation is −0.431 eV per atom, at 298 K, by fluorine bomb calorimetry, taken here to be of the form with space group P2_1/c (Murray and O'Hare, The Journal of Chemical Thermodynamics, 1984).", "The measured melting point is 1113 K (quoted by Seko et al., arXiv:1310.1546, 2013).", "A measured enthalpy of formation is usually for about 298 K, and from the elements in their standard states. It includes zero-point motion and the heat that the compound and its elements take up from 0 K, which a calculated formation energy leaves out.", "Measured on GeS2 (phase not stated): band gap 3.4 eV.", "Measured on GeS2 (phase not stated): cohesive energy 3.63 eV per atom (heats of formation).", "Measured: density 2.89 g/cm³ (high-temperature form, single crystal, measured density).", "Measured: density 2.935 g/cm³ (α (high-temperature form)).", "Measured: formation enthalpy -125 kJ/mol (at 298 K, by fluorine bomb calorimetry).", "Measured: volume 25.78 Å³/atom (diffraction)."], "notes_on_the_results": {"notes": ["DFT reaches this structure both by itself and after a learned potential has taken the relaxation's first steps. No distortion of lower symmetry was looked for, except any that an order of spins or orbitals brings, so the crystal may be unstable against one.", "Through their 4 S, Ge1 and Ge4 each share an edge with 1 Ge, and corners with 2 Ge (Ge–S–Ge 98 to 101°). Through their 4 S, Ge2 and Ge3 each share corners with 4 Ge (Ge–S–Ge 98 to 102°).", "The strongest bonds, judged by their lengths, form layers, and the shortest contact between those is S–S at 3.46 Å.", "The crystal lies 8 meV per atom above another structure of this formula, a measured one (COD 1528803) in space group I-42d, whose strongest bonds, judged by their lengths, form a three-dimensional network. That structure has a formation energy of −0.399 eV per atom and 23.5 Å³ per atom, and is listed with 6 atoms in its primitive cell. On its own mesh of k-points, that structure's gap is 2.9 eV in r²SCAN+rVV10.", "The relaxed crystal is itself among the listed phases, one from the Materials Project, and the Materials Project or the COD lists a sample in its space group.", "No moments survive from a start with parallel spins.", "The band gap is direct, at a point near k = (0, 0, 0.11). Here k is in the reciprocal axes of the conventional cell."]}, "run_times": {"relaxation_and_ground_state": ["The learned potential PET-MAD, first guess at the structure, which DFT may not use (48 atoms): 14 s on 4 vCPUs (Intel Xeon).", "r²SCAN+rVV10 single point, 2 runs (48 atoms, 8 k-points, spin-polarised): 16 to 17 s each on 16 vCPUs (AMD EPYC).", "r²SCAN+rVV10 relaxation, 4 runs (48 atoms): from 9 s (8 k-points, 2 steps) to 24 s (8 k-points, 8 steps) on 16 vCPUs (AMD EPYC), summing to 60 s.", "r²SCAN+rVV10 single point with band energies, 2 runs (48 atoms, 8 k-points): 25 s (bands at 15 k-points) and 73 s (bands at 37 k-points) on 16 vCPUs.", "Together these used 52 vCPU-minutes."]}}